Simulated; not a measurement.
{"formula": "Nb2P4O15", "space_group": "P2_1", "property": "surface energy and band edges", "of": {"face": "(1 0 0)", "terminations": ["O, with O at 0.16 Å and O at 1.18 Å beneath it as cut", "O, with O at 0.16 Å and O at 1.18 Å beneath it as cut"]}, "method": {"name": "r²SCAN on a slab", "program": "dft"}, "notes": ["The cut breaks 5.5 Nb–O (2.03 to 2.05 Å) bonds per nm², for the two new faces together.", "The slab's two sides end in the same planes, but their atoms may lie differently, so its energy and stress are their means, and any pair of numbers has one for each.", "The slab is bare and stoichiometric. A learned potential (PET-OMat) chose its cut and starting positions, from which r²SCAN relaxed it.", "The remaining notes are on the crystal's structure and ground state.", "In a wide-gap oxide of Ti, V, Nb, Ta, Mo or W, the gap in r²SCAN is typically 0 to 15% below the measured edge of absorption, by our tests."], "caution": "Some of these results are doubtful; see the notes after them.", "values": {"mean_surface_energy_J_per_m2": null, "ionisation_energy_eV": null, "electron_affinity_eV": null}, "structure": {"cell": {"a": 8.435, "b": 6.649, "c": 10.951, "beta": 105.79}, "sites": [["Nb", "2a", 0.1961, 0, 0.4017], ["Nb", "2a", 0.2158, 0.9766, 0.8975], ["P", "2a", 0.1732, 0.6731, 0.1432], ["P", "2a", 0.1901, 0.2971, 0.6577], ["P", "2a", 0.413, 0.6149, 0.6113], ["P", "2a", 0.4163, 0.3512, 0.1456], ["O", "2a", 0.0153, 0.5566, 0.094], ["O", "2a", 0.0355, 0.4152, 0.5983], ["O", "2a", 0.1606, 0.2149, 0.3159], ["O", "2a", 0.1707, 0.809, 0.7769], ["O", "2a", 0.1735, 0.809, 0.2534], ["O", "2a", 0.1993, 0.2271, 0.7909], ["O", "2a", 0.2193, 0.1273, 0.5739], ["O", "2a", 0.2218, 0.7826, 0.0376], ["O", "2a", 0.2815, 0.7108, 0.5113], ["O", "2a", 0.3089, 0.1986, 0.0661], ["O", "2a", 0.319, 0.5193, 0.1975], ["O", "2a", 0.3451, 0.4425, 0.6823], ["O", "2a", 0.4463, 0.0215, 0.4294], ["O", "2a", 0.464, 0.957, 0.9143], ["O", "2a", 0.4818, 0.7692, 0.7213]], "relaxed_in": "r²SCAN", "starting_structure": "a calculated one from the Materials Project", "slab": {"atoms": 84, "thickness_A": 16.2, "surface_cell": {"a": 6.65, "b": 10.95, "gamma": 90.0}}}, "ground_state": {"method": "r²SCAN", "program": "dft", "energy_above_hull_meV_per_atom": 15, "magnetic_order": "none"}, "notes_on_the_results": {"notes": ["More than 3.5 Å below the face, neighbouring atoms move 0.7 Å against each other as the slab relaxes, so it may no longer be a piece of this crystal. So its figures are unreliable, and none is given as a value.", "The remaining notes are on the crystal's structure and ground state.", "The crystal's relaxation began in space group P1 with 42 atoms in the primitive cell, and ended within 0.03 Å of the higher symmetry of space group P2_1."], "on_the_method": {"known_error": "None applies, since it gives no value."}}, "run_times": {"this_property": ["The learned potential PET-OMat, first guess at the structure, which DFT may not use (42 atoms): 24 s on 4 vCPUs (AMD EPYC).", "The learned potential PET-OMat, screening and relaxations of candidate slabs, 3 runs (at most 128 atoms): from 3.0 min (1 face) to 21 min (14 faces) on 16 vCPUs (Intel Xeon), summing to 28 min.", "r²SCAN relaxation in a fixed cell, 6 runs (cell with vacuum): from 30 s (42 atoms, 6 k-points, 8 steps) to 4.5 min (126 atoms, 3 k-points, 26 steps) on 16 vCPUs (AMD EPYC), summing to 10 min.", "r²SCAN single point, 9 runs: from 17 s (42 atoms, 24 k-points) to 97 s (126 atoms, 8 k-points, cell with vacuum) on 16 vCPUs (AMD EPYC), summing to 5.8 min.", "r²SCAN single point, 2 runs (42 atoms, 4 k-points, cell with vacuum): 32 to 35 s each on 4 vCPUs (AMD EPYC).", "r²SCAN single point with band energies, 4 runs: from 11 s (42 atoms, 12 k-points, bands at 1 k-point) to 1.8 min (84 atoms, 12 k-points, bands at 20 k-points, cell with vacuum) on 16 vCPUs (AMD EPYC), summing to 4.1 min.", "HSE06 single point with band energies (42 atoms, 12 k-points, bands at 1 k-point): 52 s on 16 vCPUs (AMD EPYC).", "HSE06 single point, 2 runs (42 atoms, 4 k-points, cell with vacuum): 35 to 36 s each on 16 vCPUs (AMD EPYC).", "Together these used 14 vCPU-hours.", "These runs were for 4 cuts of its faces together."]}}